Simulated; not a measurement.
{"formula": "CuWO4", "space_group": "P-1", "property": "the elastic constants, and the bulk, shear and Young's moduli", "method": {"name": "small strains, starting from the crystal as relaxed in PBE", "program": "our DFT code", "run_in": "PBE", "as_run": ["Our DFT code strained the relaxed crystal, in PBE."], "by_quantity": ["bulk modulus: PBE, Hill's mean"], "in_general": "The cell is strained slightly along each independent direction, its atoms are relaxed, and the elastic constants are read from the stresses, in the ground state's own method and magnetic order. The moduli are Hill's means for a dense polycrystal at 0 K. They say how a perfect crystal gives at first, and nothing of when it yields or breaks. Our DFT code, VASP or ABINIT gives the forces and stresses, and our own scripts fit the constants to them. Outside our DFT code they also relax the atoms, and they correct VASP's stress for its cutoff."}, "notes": ["Our DFT code strained the relaxed crystal, in PBE."], "caution": "Some of these results are doubtful; see the notes after them.", "values": {"bulk_modulus_in_GPa": 76, "shear_modulus_in_GPa": 41, "Young's_modulus_in_GPa": 105}, "structure": {"cell": {"a": 4.898, "b": 4.927, "c": 6.119, "alpha": 86.44, "beta": 78.36, "gamma": 84.91}, "sites": [["Cu", "2i", 0.01, 0.2536, 0.3476], ["W", "2i", 0.4767, 0.2583, 0.8339], ["O", "2i", 0.231, 0.9019, 0.3791], ["O", "2i", 0.2577, 0.4381, 0.6643], ["O", "2i", 0.2882, 0.9586, 0.9232], ["O", "2i", 0.2916, 0.4311, 0.125]], "relaxed_in": "PBE", "starting_structure": "a measured one from the Crystallography Open Database"}, "notes_on_the_results": {"notes": ["Elastic constants in GPa (atoms relaxed under strains of about 1%, x along a and y in the plane of a and b): C₁₁ = 140, C₁₂ = 86.9, C₁₃ = 81.0, C₂₂ = 239, C₂₃ = 87.6, C₃₃ = 153, C₄₄ = 65.0, C₅₅ = 49.1, C₆₆ = 61.9, C₁₄ = −8.6, C₁₅ = −53.1, C₁₆ = −39.8, C₂₄ = −24.6, C₂₅ = −16.2, C₂₆ = −52.9, C₃₄ = −34.4, C₃₅ = −52.8, C₃₆ = −12.1, C₄₅ = 2.8, C₄₆ = 0.1, C₅₆ = −3.6.", "A polycrystal, by Hill's mean: bulk modulus 75.8 GPa, shear modulus 41.3 GPa, Young's modulus 105 GPa, Poisson's ratio 0.27. The crystal is so anisotropic that the mean is only a rough guide, since Reuss's and Voigt's bounds put the bulk modulus between 35.7 and 116 GPa and the shear modulus between 28.9 and 53.7 GPa."]}, "run_times": {"this_calculation": ["Our DFT code, PBE relaxation in a fixed cell for the elastic constants, 13 runs (24 atoms, 200 k-points, spin-polarised): from 55 s to 3.2 min (both of those: 5 steps) on 16 vCPUs, summing to 17 min."]}}